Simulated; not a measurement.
{"material": "amorphous Hf₅₇Ta₄₃ oxide", "nominal_atomic_percent": {"Hf": 17.73, "O": 68.9, "Ta": 13.37}, "how_its_cells_were_made": "The learned potential PET-MAD-S 1.6 cooled 6 melts of about 102 atoms (starting temperature 4300 to 4500 K) at 94 to 99 K/ps, with its pressure corrected to DFT's, to 45% of their starting temperature, and then to 300 K in a few ps. VASP, in r²SCAN+rVV10 without spin, then relaxed each glass's atoms and volume at 0 K. Springs kept the hot anions from pairing. So fast a quench leaves more disorder than a real glass has, and the composition may really crystallise or unmix.", "cell": "Number 4 of 6. One cell's values scatter about the glass's.", "atoms_in_the_cell": {"Hf": 18, "O": 66, "Ta": 12}, "structure": {"method": "A learned potential's quench, last relaxed in r²SCAN+rVV10 by our DFT code.", "cubic_cell_side_angstrom": 10.659, "positions_angstrom": {"Hf": [[5.47, 5.51, 0.96], [8.29, 6.24, 2.73], [4.73, 1.12, 7.91], [0.1, 6.4, 0.02], [2.54, 3.78, 9.92], [6.05, 4.36, 4.45], [10.14, 8.23, 7.95], [2.91, 7.91, 1.99], [0.1, 10.62, 2.69], [7.63, 6.0, 9.27], [7.8, 9.74, 3.62], [8.85, 5.65, 5.89], [1.36, 5.49, 7.22], [8.35, 3.46, 0.65], [2.35, 2.51, 4.71], [8.17, 8.6, 0.58], [2.95, 0.72, 0.34], [0.46, 7.98, 4.59]], "O": [[8.15, 7.09, 7.32], [5.43, 9.76, 7.79], [6.37, 9.81, 0.57], [10.61, 6.93, 6.37], [0.8, 1.79, 3.31], [8.24, 4.63, 7.75], [10.41, 4.38, 6.5], [7.18, 8.93, 5.36], [1.98, 2.47, 0.86], [4.06, 4.46, 0.19], [3.61, 8.21, 8.85], [6.13, 1.77, 9.21], [2.76, 7.08, 6.56], [6.69, 8.14, 9.3], [8.98, 10.07, 1.88], [9.78, 6.49, 4.13], [7.45, 8.07, 2.59], [0.36, 1.57, 8.6], [3.38, 1.13, 3.65], [4.17, 9.69, 5.39], [1.62, 4.13, 3.38], [6.15, 2.31, 4.38], [10.03, 2.0, 1.12], [8.04, 3.79, 5.12], [3.16, 2.0, 9.2], [7.32, 6.61, 0.61], [9.66, 7.28, 1.48], [8.99, 2.1, 7.02], [0.86, 4.07, 8.66], [1.49, 9.23, 3.05], [9.36, 4.88, 9.96], [7.34, 6.06, 4.61], [6.69, 4.79, 2.48], [4.03, 6.12, 2.49], [0.76, 6.79, 8.76], [8.66, 9.62, 7.51], [2.95, 10.45, 7.6], [3.53, 9.54, 0.99], [5.99, 10.53, 3.39], [6.32, 0.92, 6.39], [1.98, 6.92, 3.76], [0.75, 9.3, 6.37], [1.08, 4.68, 0.61], [5.35, 7.49, 6.84], [4.7, 7.39, 0.59], [6.83, 4.36, 10.44], [0.36, 9.84, 8.89], [4.45, 0.03, 9.76], [3.89, 1.84, 6.09], [1.72, 7.31, 0.7], [2.42, 4.48, 5.73], [0.89, 0.04, 0.7], [5.62, 4.12, 6.55], [1.15, 1.51, 6.0], [8.6, 0.93, 4.31], [5.7, 5.78, 8.69], [8.68, 10.3, 10.06], [9.84, 9.39, 4.15], [4.1, 3.74, 3.78], [3.18, 4.97, 8.23], [8.95, 2.35, 9.66], [9.21, 7.59, 9.68], [7.3, 1.92, 1.33], [9.52, 4.39, 2.09], [4.54, 1.58, 1.16], [4.66, 5.89, 5.09]], "Ta": [[7.07, 8.79, 7.18], [9.7, 3.47, 8.2], [4.89, 0.73, 4.63], [0.6, 3.34, 1.96], [7.77, 1.94, 5.58], [3.8, 8.62, 6.93], [10.13, 0.72, 10.14], [3.15, 5.38, 4.05], [4.68, 5.56, 7.18], [4.96, 8.78, 10.02], [6.07, 1.04, 0.28], [1.16, 0.24, 7.33]]}}, "density": {"method": "The volume that VASP's r²SCAN+rVV10 gave after the learned potential's quench.", "known_error": "It was 4% from the measured density (root mean square) in 45 oxide glasses and dense films.", "g_per_cm3": 8.83}, "thermal_conductivity": {"method": "Calculated by the harmonic theory of Allen and Feldman, in r²SCAN+rVV10 without spin, by our plane-wave PAW DFT code. That relaxed the cell's atoms again at its volume, to 0.003 eV/Å, and found its force constants by perturbation theory, at 500 eV and Γ. They were interpolated to 4×4×4 wavevectors, with the long-ranged forces of the Born charges. A mode's diffusivity sums its couplings to the others by the heat flux, and we gave that sum's delta function a Gaussian's standard deviation of 1.2 meV, which is four spacings of the lower half of the modes. The modes have Bose–Einstein statistics, and the structure is frozen at every temperature. Anharmonicity, the long free paths of sound waves, any electrons' heat and a film's interfaces are left out.", "known_error": "It usually reads low, and it failed its check on films. For about 55 bulk oxide glasses at room temperature, it gave a median 0.8 of the measured value, and 0.65 to 1.1 for eight in ten. About a quarter of those were measured as diffusivities, which we multiplied by our own heat capacities. For 19 oxide and nitride films the median was 0.8 too, but that range was 0.5 to 1.6, and it predicted the changes between one laboratory's films no better than assuming none. In–Zn and In–Ga–Zn oxides read 0.45 to 0.75, and no oxide of Hf or Zr could be checked. Other temperatures are nearly unchecked, and the cold values can be much lower still, as Si₃N₄'s was at 100 K.", "cautions": ["Some of these results are doubtful; see the notes after them."], "at_300_k_w_per_m_k": 0.764, "along_x_y_and_z_at_300_k_w_per_m_k": [0.757, 0.756, 0.779], "by_temperature_w_per_m_k": {"100 K": 0.368, "150 K": 0.51, "200 K": 0.62, "250 K": 0.703, "300 K": 0.764, "400 K": 0.843, "500 K": 0.888, "600 K": 0.915}, "notes_on_the_results": {"cautions": ["In this cell, the Bragg reflections are near or over our limit for a glass, so there may be some crystalline order."]}}, "dielectric_response": {"method": "Perturbation theory in r²SCAN+rVV10 by our DFT code, on a shifted 2×2×2 mesh, with the ions' part from the harmonic modes at Γ. One soft mode can dominate that part in a cell.", "known_error": "These weren't themselves checked against measurements. In 356 oxide cells both constants were a median 2% above those of a method in VASP, whose static constant erred by about 25% against measured oxides. That one was 1.6 to 1.8 times too high for five of nine films with much La or Zr, and only 0.4 to 0.6 of the four highest measured constants, those of Nb₂O₅, SrTa₂O₆, LaLuO₃ and a bismuth borate.", "electronic_dielectric_constant": 4.37, "static_dielectric_constant": 17.3, "mean_born_charges_e": {"Hf": 5.14, "O": -2.44, "Ta": 5.73}}, "run_times": ["r²SCAN+rVV10 relaxation, perturbation theory with a field and Allen–Feldman sums in our DFT code (96 atoms): 602 s on 16 vCPUs (AMD EPYC)."]}